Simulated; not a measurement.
{"formula": "BaPuTiO6", "space_group": "P-31c", "property": "refractive index and optical absorption", "method": {"name": "r²SCAN by independent particles, moved to HSE06's gap, without excitons, local fields, phonons or spin–orbit coupling", "program": "dft", "known_error": "In our test on PbTe, whose gap spin–orbit coupling nearly closes, this method falsely made it a solar cell of 28% efficiency."}, "notes": ["Spin–orbit coupling, which is left out, splits a partly filled f shell, and may change the gap and this spectrum markedly.", "The onsets share the error of HSE06's gap. We have no test on such magnets, and in our tests on four magnetic dioxides of actinides HSE06 missed the measured gap by 0.3 eV on average.", "The remaining notes are on the crystal's structure and ground state.", "A partly filled 5f shell has several states in r²SCAN, and a calculation can end in one that is up to 0.1 eV per atom above the lowest, with another gap and another ranking of the magnetic orders.", "r²SCAN puts the filled 5f levels of plutonium too high and the empty ones too low, so the real gap may be much wider than r²SCAN's, as it was by 1.5 to 2 eV in our tests of three dioxides.", "The ground state's two gaps alone don't show whether spin–orbit coupling has inverted the bands.", "With spin–orbit coupling a gap in r²SCAN is usually too narrow, unless the bands are inverted, so it needn't be nearer the real one than the gap without.", "r²SCAN can choose the wrong magnetic order, or give one to a crystal that really has none."], "caution": "Some of these results are doubtful; see the notes after them.", "values": {"refractive_index_at_long_wavelengths": 2.09, "electronic_permittivity": 4.35, "refractive_index_at_589_nm": 2.18, "refractive_index_at_589_nm_by_polarisation": {"across c": 2.28, "along c": 1.96}, "birefringence_at_long_wavelengths": 0.251, "birefringence_at_589_nm": 0.318, "abbe_number": null, "onset_of_direct_absorption_at_1_per_μm_eV": 2.63, "onset_above_band_gap_eV": 0.04, "onset_of_direct_absorption_at_10_per_μm_eV": 3.12, "direct_absorption_at_589_nm_per_μm": 0, "efficiency_of_an_ideal_solar_cell_0.5_μm_thick_by_direct_absorption_percent": 8.5}, "structure": {"cell": {"a": 5.417, "c": 11.345}, "sites": [["Ba", "2b", 0, 0, 0], ["Pu", "2c", "1/3", "2/3", 0.25], ["Ti", "2d", "2/3", "1/3", 0.25], ["O", "12i", 0.0117, 0.3897, 0.6529]], "relaxed_in": "r²SCAN", "starting_structure": "a calculated one from the Alexandria database"}, "ground_state": {"method": "r²SCAN", "program": "dft", "energy_above_hull_meV_per_atom": 79, "magnetic_order": "ferromagnetic", "kind_of_order_is_decided_in_this_method": false}, "notes_on_the_results": {"notes": ["Spin–orbit coupling takes much of r²SCAN's gap, so this spectrum, which lacks it, may be far from the real one.", "Every transition is moved up by 1.92 eV, which makes the least direct gap 2.60 eV, as in HSE06. That is also its band gap, to within 0.02 eV.", "The transition across r²SCAN's least direct gap, at Γ, is weak: its Kane energy 2|p|²/m is 0.03 eV, as a mean over polarisations (0.04 across c and 0.00 along c). That is summed over the 2 transitions within about 0.03 eV of the lowest. The first transition at that point whose mean Kane energy is 1 eV or more lies 2.83 eV higher.", "Some polarisation reaches 1 per μm at 2.62 eV, and at 2.87 eV all of them do, a spread of 0.25 eV. By axis, it is first reached at 2.62 eV across c and 2.87 eV along c.", "Up to 10 eV, the mean ε₂, smoothed by 0.1 eV, has 6 peaks, of which the lowest in energy and the most prominent are 1.2 at 3.2 eV, 4.4 at 5.3 eV, 4.3 at 5.8 eV and 5.1 at 6.6 eV.", "The mean index rises by 0.1121 from 656 to 486 nm, for an Abbe number of 10.5, which doesn't count, since the crystal absorbs at or near those wavelengths.", "Sunlight (AM1.5G) offers 5.1 mA/cm² above the band gap of 2.59 eV, of which a film 500 nm thick on a mirror, with no reflection at its front, absorbs 4.0. With only the radiative loss of a perfect absorber with that gap, a film's efficiency would be 8.5%. That is as uncertain as the absorption near the edge.", "The shift exceeds the gap that it corrects, so the strength of the absorption near the edge is uncertain. Where that absorption is strong, the index is uncertain too, even at long wavelengths. In a magnet one shift for all transitions is crude, and those within an ion's own shell, which colour many such crystals, are missing. With Pu, spin–orbit coupling could lower the edge by anything from almost nothing to about 1.2 eV, and no value from this spectrum is corrected for that. If p, d or f levels of Pu form a band edge, spin–orbit coupling mixes them, which can brighten a weak or forbidden transition, though not one that parity forbids, and can shrink the spread between polarisations. r²SCAN misplaces the f levels of Pu, so the transitions from or to them are unreliable.", "The remaining notes are on the crystal's structure and ground state.", "The ground state's moments on plutonium are the spins alone, without the orbital moments that spin–orbit coupling brings. The real moments on plutonium, and their order, may be quite different, or they may vanish.", "The magnetic order is undecided, since the lowest states are too close to rank with confidence.", "The gap depends on the order: in r²SCAN and on the same k-points, another state, with opposed spins and no net moment, has a gap that is 0.08 eV wider."]}, "run_times": {"this_property": ["HSE06 single point, 2 runs (18 atoms, 32 k-points, spin-polarised): 93 s to 5.6 min each on 16 vCPUs (Intel Xeon).", "PBEsol+U single point, 2 runs (18 atoms, 12 k-points, spin-polarised): 18 to 29 s each on 4 vCPUs (Intel Xeon).", "PBEsol+U search for the lowest filling of the orbitals (18 atoms, 12 k-points, spin-polarised, light settings): 3.2 min on 4 vCPUs (Intel Xeon).", "r²SCAN single point with independent-particle optics, 2 runs (18 atoms, 196 k-points, spin-polarised): 48 s (1 k-point for the optics, 69 empty bands) and 14 min (104 empty bands, k·p interpolation between the k-points) on 16 vCPUs.", "Together these used 6.1 vCPU-hours."]}}